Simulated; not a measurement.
{"formula": "Mn3IBr7", "space_group": "Cm", "property": "magnetic ground state among collinear orders", "method": {"name": "r²SCAN+U+rVV10 (U = 1.7 eV on Mn)", "program": "dft", "known_error": "On oxides and halides with a U in our tests, it told rightly whether a magnet has a net moment or is an antiferromagnet in 158 of 184, missed measured ordered moments by 0.3 μB on average, and gave an order to 10 of 11 that really have none. Its competing phases and elements may have used any of our builds. Put on one zero, their energies agreed within 0.13 meV per atom in nine of ten, but about one magnetic run in fifty ended in another state."}, "notes": ["The moments are spins alone, and a site's is that within a sphere whose radius is about 0.4 of its atom's shortest bond.", "A label such as Mn1 counts that element's sites, in the structure's order.", "The values with spin–orbit coupling rest on a further run, with no atom moved and the spins started along c. All the others leave it out.", "The polarisation is averaged over about 0.1 eV."], "caution": "Some of these results are doubtful; see the notes after them.", "structure": {"cell": {"a": 13.307, "b": 7.519, "c": 8.713, "beta": 134.19}, "sites": [["Mn", "2a", 0, 0, 0], ["Mn", "4b", 0.2489, 0.2473, 0.0051], ["I", "2a", 0.6897, 0, 0.7015], ["Br", "2a", 0.2169, 0, 0.7713], ["Br", "2a", 0.2874, 0, 0.2625], ["Br", "2a", 0.7808, 0, 0.2328], ["Br", "4b", -0.0243, 0.2372, 0.7748], ["Br", "4b", 0.5206, 0.2648, 0.2242]], "relaxed_in": "r²SCAN+U+rVV10 (U = 1.7 eV on Mn)", "starting_structure": "a calculated one from the Alexandria database"}, "values": {"magnetic_order": "ferromagnetic", "kind_of_order_is_decided_in_this_method": true, "net_moment_μB_per_formula_unit": 13.0, "magnetisation_T": 0.48, "site_moments_μB": {"Mn1": 4.08, "Mn2": 4.33, "I": -0.07, "Br1": -0.08, "Br2": 0.05, "Br3": -0.07, "Br4": -0.07, "Br5": -0.08}, "spin_polarisation_at_fermi_level_percent": 100, "whole_band_gap_of_the_insulating_spin_eV": 3.27, "with_spin_orbit": {"sizes_of_spin_moments_μB": {"Mn": {"from": 4.08, "to": 4.33}}, "net_spin_moment_μB_per_formula_unit": 13.03}, "without_it_on_the_same_k_points": {"sizes_of_spin_moments_μB": {"Mn": {"from": 4.08, "to": 4.33}}, "net_spin_moment_μB_per_formula_unit": 13.0}, "list_of_orders": [{"order": "parallel spins", "energy_meV_per_magnetic_atom": 0}, {"order": "spins opposed in none of the Mn2–Mn2 pairs at 3.72 Å, all of the Mn1–Mn2 pairs at 3.78 Å, all at 3.88 Å and all of the Mn2–Mn2 pairs at 6.27 Å", "energy_meV_per_magnetic_atom": 18.6}, {"order": "spins opposed in none of the Mn2–Mn2 pairs at 3.72 Å, all of the Mn1–Mn2 pairs at 3.78 Å, none at 3.88 Å and none of the Mn2–Mn2 pairs at 6.27 Å", "energy_meV_per_magnetic_atom": 20}, {"order": "spins opposed in all of the Mn2–Mn2 pairs at 3.72 Å, half of the Mn1–Mn2 pairs at 3.78 Å, half at 3.88 Å and all of the Mn2–Mn2 pairs at 6.27 Å", "energy_meV_per_magnetic_atom": 25}]}, "ground_state": {"method": "r²SCAN+U+rVV10", "program": "dft", "energy_above_hull_meV_per_atom": 130}, "notes_on_the_results": {"notes": ["By their coarse meshes of k-points, the list's energies can be several meV off.", "This is the lowest state found from 19 collinear starts. The list's distances and energies, per Mn, are from rougher runs with fewer k-points, on the structure relaxed from parallel spins. With the two compared states relaxed and with the full k-points, the best other state lies 13.2 meV per Mn higher. The list leaves out further states, from +22 up.", "The best other state, which lay at +18.6 meV per Mn in the rougher runs, has relaxed into a structure that differs from the ground state's by a strain of up to 1.7% and shifts of up to 0.07 Å. A start with parallel spins that is relaxed from there reaches no clearly lower form.", "The electrons with a U may settle in several states, and this is the lowest that a search found in this cell.", "It is a half-metal, with its gap in the minority spin.", "The crystal comes out as a metal with its U, which suits insulators: a U favours moments, and an order of charges or orbitals that would open a gap can be missed."]}}